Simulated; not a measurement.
{"formula": "Zr2TiNi", "space_group": "P4mm", "property": "Bader charges", "method": {"name": "r²SCAN, with Bader's analysis of the density", "program": "our DFT code", "known_error": "In our tests on over 100 crystals, our DFT code's and VASP's mean charges of an element differed by 0.01 e in the median, and by about 0.3 e at most, in perchlorates, where our DFT code's match a calculation with all the electrons."}, "notes": ["Sites are numbered by element in the order of the structure's list, and are given only where an element's atoms differ by 0.05 e or more.", "A Bader charge is not an oxidation state: in a salt it's usually smaller, and in an alloy it also counts how the atoms share the space.", "Our own script averages the atoms' charges, and gives any maximum of the density on a bond between two like atoms of a non-metal or metalloid to those atoms.", "Electrons between the atoms, as in an electride, count as an atom's unless the density has a maximum there."], "values": {"mean_charges_e": {"Zr": 0.34, "Ti": 0.78, "Ni": -1.46}, "charges_of_unlike_sites_e": {"Zr1": 0.57, "Zr2": 0.11}, "mean_basin_volumes_Å3": {"Zr": 20.2, "Ti": 13.3, "Ni": 18.7}}, "structure": {"cell": {"a": 3.098, "c": 7.535}, "sites": [["Zr", "1a", 0, 0, 0], ["Zr", "1b", 0.5, 0.5, 0.3114], ["Ti", "1a", 0, 0, 0.5833], ["Ni", "1b", 0.5, 0.5, 0.7558]], "relaxed_in": "r²SCAN", "starting_structure": "a calculated one from the Alexandria database"}, "ground_state": {"method": "r²SCAN", "program": "our DFT code", "energy_above_hull_meV_per_atom": 82, "magnetic_order": "none"}, "run_times": {"this_property": ["Our DFT code, r²SCAN single point with Bader charges (4 atoms, 2,700 k-points): 32 s on 4 vCPUs (AMD EPYC)."]}}